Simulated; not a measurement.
{"formula": "Cs2CdH4", "space_group": "Pnma", "property": "spin–orbit splittings at the band edges", "method": {"name": "r²SCAN with spin–orbit coupling", "program": "dft", "known_error": "In our tests on 11 semiconductors with no atom heavier than tellurium, r²SCAN's split-off energies were typically 5% under the measured ones (in Carrier and Wei, arXiv:cond-mat/0403409), while its gaps are usually too narrow, and its spin splittings have had only one test against measurement (Sakano et al., arXiv:1205.3005)."}, "notes": ["The bands, and so the gap, were made self-consistent with spin–orbit coupling, with no atom moved.", "The crystal has an inversion, which with time reversal keeps every level twofold, so no band's spins are split.", "Coordinates of k are in the reciprocal axes of the conventional cell.", "The remaining notes are on the crystal's structure and ground state.", "The gap in r²SCAN is typically 20 to 30% too narrow, by our tests."], "values": {"r²SCAN_gap_without_the_coupling_eV": 4.23, "r²SCAN_gap_with_the_coupling_eV": 4.23, "valence_top_at": "near k = (0, 0.17, 0.25)", "conduction_bottom_at": "near k = (0, 0.38, 0)", "valence_spin_splitting_meV": 0, "valence_spin_splitting_coefficient_α_eV_Å": 0, "conduction_spin_splitting_meV": 0, "conduction_spin_splitting_coefficient_α_eV_Å": 0}, "structure": {"cell": {"a": 8.782, "b": 6.522, "c": 11.495}, "sites": [["Cs", "4c", 0.0169, 0.25, 0.1887], ["Cs", "4c", 0.3369, 0.25, 0.9062], ["Cd", "4c", 0.2596, 0.25, 0.5825], ["H", "4c", 0.1935, 0.25, 0.4305], ["H", "4c", 0.4672, 0.25, 0.5937], ["H", "8d", 0.1826, 0.0198, 0.6526]], "relaxed_in": "r²SCAN", "starting_structure": "a calculated one from the Open Quantum Materials Database"}, "ground_state": {"method": "r²SCAN", "program": "dft", "energy_above_hull_meV_per_atom": 0, "magnetic_order": "none"}, "notes_on_the_results": {"notes": ["Without the coupling, neither edge is a threefold level that lies clear of the other bands, so no split-off energy is given."]}, "run_times": {"this_property": ["r²SCAN+SOC single point with band energies (28 atoms, 18 k-points, with a search for the band edges over many further k-points): 32 s on 16 vCPUs (Intel Xeon)."]}}